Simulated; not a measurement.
{"formula": "MoO(PO4)", "space_group": "Fdd2", "property": "magnetic ordering temperature, exchange couplings and magnons", "method": {"name": "r²SCAN+U (U = 2.7 eV on Mo) fit to collinear orders' energies, with a classical Monte Carlo", "program": "The DFT code and UppASD 6.0.2", "known_error": "On oxides and fluorides with a U it was mostly too low, and came within a quarter of the measured ordering temperature for 7 of 9 in our first test but only 1 of 11 in a second, where it gave 0.1 to 2 times the measured one, and it was far too high for a ferromagnetic iodide."}, "notes": ["These values belong to the calculated collinear order, which may well not be the real one, and another order would have others.", "The couplings are from the energies of collinear orders, with the relaxed crystal held. 20 runs were made, in cells of up to 56 atoms. The k-meshes have 16 to 32 points.", "The model leaves out anisotropy, which can hold a collinear order against a small gain.", "The Curie–Weiss temperature is much rougher than an ordering temperature, and can have the wrong sign where couplings compete.", "A coupling's neighbours are the number of such pairs that an atom of its first site has, on average.", "With the same couplings, quantum spins S would have mean-field and Curie–Weiss temperatures (S + 1)/S times as large as these classical ones.", "With a U the couplings and magnons may still be too strong. Classical spins order too low, which can hide that in the temperature.", "The remaining notes are on the crystal's structure and ground state.", "The gap in r²SCAN+U may be too narrow, but a U on Mo or W can also open a gap in a crystal that is really a metal.", "r²SCAN+U can choose the wrong magnetic order, or give one to a crystal that really has none.", "A U can give moments to a compound with one d electron that really has none, as it does the metal SrVO₃, and VO₂, whose ions really pair."], "caution": "Some of these results are doubtful; see the notes after them.", "structure": {"cell": {"a": 12.292, "b": 16.302, "c": 7.064}, "sites": [["Mo", "16b", 0.108, 0.1167, 0], ["P", "16b", 0.0006, 0.285, 0.8902], ["O", "16b", 0.0034, 0.4211, 0.3841], ["O", "16b", 0.0183, 0.1589, 0.2199], ["O", "16b", 0.0225, 0.3378, 0.0655], ["O", "16b", 0.0991, 0.2267, 0.8687], ["O", "16b", 0.1023, 0.2698, 0.4103]], "relaxed_in": "r²SCAN+U (U = 2.7 eV on Mo)", "starting_structure": "a calculated one from the Alexandria database"}, "values": {"neel_temperature_K": null, "mean_field_temperature_K": null, "curie_weiss_temperature_K": -4.9, "model_keeps_the_order": false, "magnon_bandwidth_meV": null, "mean_spins_with_what_they_induce_μB": {"Mo": 1.0}, "chief_couplings": [{"pair": "Mo–Mo", "distance_Å": 3.55, "neighbours": 2, "spins": "opposed", "J_meV": 1.16}, {"pair": "Mo–Mo", "distance_Å": 4.46, "neighbours": 2, "spins": "opposed", "J_meV": -1.81}, {"pair": "Mo–Mo", "distance_Å": 4.64, "neighbours": 1, "spins": "parallel", "J_meV": 0.08}, {"pair": "Mo–Mo", "distance_Å": 5.57, "neighbours": 1, "spins": "parallel", "J_meV": -0.03}, {"pair": "Mo–Mo", "distance_Å": 6.13, "neighbours": 2, "spins": "opposed", "J_meV": -0.62}, {"pair": "Mo–Mo", "distance_Å": 6.2, "neighbours": 2, "spins": "parallel", "J_meV": 0.39}, {"pair": "Mo–Mo", "distance_Å": 6.26, "neighbours": 2, "spins": "parallel", "J_meV": 0.13}, {"pair": "Mo–Mo", "distance_Å": 6.7, "neighbours": 2, "spins": "opposed", "J_meV": -0.04}, {"pair": "Mo–Mo", "distance_Å": 7.06, "neighbours": 2, "spins": "parallel", "J_meV": 0.03}, {"pair": "Mo–Mo", "distance_Å": 7.09, "neighbours": 2, "spins": "parallel", "J_meV": 0.07}, {"pair": "Mo–Mo", "distance_Å": 7.25, "neighbours": 2, "spins": "opposed", "J_meV": 0.02}]}, "measured": ["Measured on MoOPO4 (P4/n): Curie-Weiss temperature -6 K (give or take 1, along c, from the magnetic susceptibility, on a single crystal).", "Measured on MoOPO4 (P4/n): Curie-Weiss temperature -4 K (give or take 1, in the basal plane, from the magnetic susceptibility, on a single crystal)."], "ground_state": {"method": "r²SCAN+U", "program": "dft", "energy_above_hull_meV_per_atom": 80, "magnetic_order": "antiferromagnetic"}, "notes_on_the_results": {"notes": ["Some of its fitted couplings may be false, so none of these values can be relied on.", "They are fitted to E = −Σ J e·e over pairs of unit vectors, so a positive J favours parallel spins. There are 12 couplings, out to 7.2 Å, which take in those of longer bonds. Of the couplings, 1 is too small to tell from none, and taken as none. The fit misses the energies by 0.02 meV per spin, where those energies span 4.7 meV per spin.", "All of one atom's couplings add up to: Mo +3.86 meV. In such a sum each counts as positive where it favours this order. In the model, parallel spins lie 2.6 meV per spin above this order, with the structure held.", "Cooled in UppASD, the model ends in a spiral or canted state, 0.57 meV per spin below this order. That gain is 22.9% of the cooled state's energy. In that state the Mo–Mo pairs at 3.55 Å that are opposed in this order have a mean cosine of +0.72, and the Mo–Mo pairs at 4.46 Å that are opposed in this order have a mean cosine of −0.69.", "In a classical Monte Carlo (UppASD) the cooled state orders at 6.3 K, against 19 K in mean field. Since that state isn't the collinear order that was calculated, neither of its temperatures is given as a value.", "The fit has strong couplings of opposite signs at about 6.1 Å. They may stand in for a longer bond that it lacks, in which case its ordering temperature and magnons may be far off.", "The remaining notes are on the crystal's structure and ground state.", "The crystal lies 80 meV per atom above another structure of this formula, one from the Materials Project in space group P4/n.", "In rougher runs, whose k-points may differ, another magnetic order lies only 1.8 meV per Mo above the one that is given, and has a gap in r²SCAN+U that is about 0.4 eV narrower."]}, "run_times": {"this_property": ["r²SCAN+U single point, 19 runs (spin-polarised): from 8 s (28 atoms, 32 k-points) to 51 s (56 atoms, 18 k-points) on 16 vCPUs, summing to 6.1 min.", "r²SCAN+U single point (28 atoms, 32 k-points, spin-polarised): 20 s on 4 vCPUs (AMD EPYC).", "UppASD, classical Heisenberg Monte Carlo temperature scan with the model's ground state (4 spins and 40 couplings per cell, supercells of some thousands of spins): 29 s on 16 vCPUs (AMD EPYC).", "Together these used 1.8 vCPU-hours."]}}